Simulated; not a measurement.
{"formula": "ZnRhF6", "space_group": "P-31c", "property": "refractive index and optical absorption", "method": {"name": "r²SCAN by independent particles, moved to HSE06's gap, without excitons, local fields, phonons or spin–orbit coupling", "program": "dft", "known_error": "We have no test on magnets, and in our tests on 54 other crystals with direct gaps over 1.2 eV, it missed the refractive index measured below the gap by 3% on average."}, "notes": ["The onsets share the error of HSE06's gap. In our one test on a magnet of a 4d or 5d metal HSE06's gap was about 2 eV wider than the measured one, and in 44 magnetic insulators of 3d metals it missed by 0.7 eV on average.", "The remaining notes are on the crystal's structure and ground state.", "r²SCAN can choose the wrong magnetic order, or give one to a crystal that really has none."], "caution": "Some of these results are doubtful; see the notes after them.", "values": {"refractive_index_at_long_wavelengths": 1.78, "electronic_permittivity": 3.16, "refractive_index_at_589_nm": 1.85, "refractive_index_at_589_nm_by_polarisation": {"across c": 1.83, "along c": 1.87}, "birefringence_at_long_wavelengths": 0.043, "birefringence_at_589_nm": 0.04, "abbe_number": null, "onset_of_direct_absorption_at_1_per_μm_eV": 2.29, "onset_above_band_gap_eV": 0.04, "onset_of_direct_absorption_at_10_per_μm_eV": 3.37, "direct_absorption_at_589_nm_per_μm": 0, "efficiency_of_an_ideal_solar_cell_0.5_μm_thick_by_direct_absorption_percent": 7.9}, "structure": {"cell": {"a": 4.905, "c": 9.239}, "sites": [["Zn", "2c", "1/3", "2/3", 0.25], ["Rh", "2b", 0, 0, 0], ["F", "12i", 0.0113, 0.3227, 0.1218]], "relaxed_in": "r²SCAN", "starting_structure": "a calculated one from the Alexandria database"}, "ground_state": {"method": "r²SCAN", "program": "dft", "energy_above_hull_meV_per_atom": 6, "magnetic_order": "antiferromagnetic"}, "notes_on_the_results": {"notes": ["Every transition is moved up by 1.85 eV, which makes the least direct gap 2.28 eV, as in HSE06. The band gap in HSE06 is 2.26 eV, and without phonons nothing is absorbed between the two.", "The transition across r²SCAN's least direct gap, at Γ, is forbidden or nearly so: its Kane energy 2|p|²/m is under 0.01 eV. No transition at that point up to 3.0 eV higher has a mean Kane energy of 1 eV.", "Some polarisation reaches 1 per μm at 2.29 eV, but from 2.57 to 3.31 eV none does, and only at 3.41 eV do they all. By axis, it is first reached at 2.29 eV across c and 3.32 eV along c. In between, the strongest absorption falls back to 0.00 per μm, at 3.15 eV.", "Up to 9 eV, the mean ε₂, smoothed, has peaks of 0.82 at 3.4 eV, 3.3 at 4.9 eV, 3.0 at 6.5 eV and 4.6 at 8.0 eV.", "The mean index rises by 0.0130 from 656 to 486 nm, for an Abbe number of 64.9, which doesn't count, since the crystal absorbs at or near those wavelengths.", "Sunlight (AM1.5G) offers 9.7 mA/cm² above the band gap of 2.26 eV, of which a film 500 nm thick on a mirror, with no reflection at its front, absorbs 4.5. With only the radiative loss of a perfect absorber with that gap, a film's efficiency would be 7.9%. That is as uncertain as the absorption near the edge.", "The shift exceeds the gap that it corrects, so the strength of the absorption near the edge is uncertain. Where that absorption is strong, the index is uncertain too, even at long wavelengths. In a magnet one shift for all transitions is crude, and those within an ion's own shell, which colour many such crystals, are missing.", "A weaker band lies below the main absorption, and the onset at 1 per μm may be either's.", "The remaining notes are on the crystal's structure and ground state.", "The crystal lies 6 meV per atom above another structure of this formula, one from the Materials Project in space group R-3.", "Without a U, the gap in r²SCAN of a compound with moments on an open d shell can be several times too narrow.", "The ground state leaves out spin–orbit coupling, which is strong on Rh, and can change or remove the moments, and with them the order and any gap."]}, "run_times": {"this_property": ["HSE06 single point with band energies (16 atoms, 48 k-points, bands at 4 k-points, spin-polarised): 46 s on 16 vCPUs (AMD EPYC).", "r²SCAN single point with independent-particle optics, 2 runs (16 atoms, 256 k-points, spin-polarised): 29 s (1 k-point for the optics, 29 empty bands) and 5.5 min (54 empty bands) on 16 vCPUs (AMD EPYC).", "Together these used 1.8 vCPU-hours."]}}